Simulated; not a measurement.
{"formula": "K5Se3", "space_group": "I4/m", "property": "Bader charges", "method": {"name": "r²SCAN+rVV10, with Bader's analysis of the density", "program": "our DFT code", "known_error": "In our tests on over 100 crystals, our DFT code's and VASP's mean charges of an element differed by 0.01 e in the median, and by about 0.3 e at most, in perchlorates, where our DFT code's match a calculation with all the electrons."}, "notes": ["Sites are numbered by element in the order of the structure's list, and are given only where an element's atoms differ by 0.05 e or more.", "A Bader charge is not an oxidation state: in a salt it's usually smaller, and in an alloy it also counts how the atoms share the space.", "Our own script averages the atoms' charges, and gives any maximum of the density on a bond between two like atoms of a non-metal or metalloid to those atoms."], "caution": "The crystal's structure or ground state is in some doubt; see the notes after the results.", "values": {"mean_charges_e": {"K": 0.77, "Se": -1.29}, "charges_of_unlike_sites_e": {"Se1": -0.8, "Se2": -1.53}, "mean_basin_volumes_Å3": {"K": 22.1, "Se": 45.1}}, "structure": {"cell": {"a": 12.796, "c": 6}, "sites": [["K", "4d", 0, 0.5, 0.25], ["K", "8h", 0.0884, 0.2165, 0], ["K", "8h", 0.2752, 0.4075, 0], ["Se", "4e", 0, 0, 0.2979], ["Se", "8h", 0.1545, 0.6562, 0]], "relaxed_in": "r²SCAN+rVV10", "starting_structure": "a calculated one from the Materials Project"}, "ground_state": {"method": "r²SCAN+rVV10", "program": "our DFT code", "energy_above_hull_meV_per_atom": 0, "magnetic_order": "none"}, "notes_on_the_results": {"notes": ["The remaining notes are on the crystal's structure and ground state.", "At its size, the gap in r²SCAN+rVV10 is typically 20 to 40% too narrow, by our tests, and can be under half the real one."]}, "run_times": {"this_property": ["Our DFT code, r²SCAN+rVV10 single point with Bader charges (16 atoms, 81 k-points): 12 s on 16 vCPUs (AMD EPYC)."]}}